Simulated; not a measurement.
{"formula": "Sc3MnCu2", "space_group": "P4/mmm", "property": "orbital make-up of the electronic states", "method": {"name": "r²SCAN, with Löwdin's projections of the states", "program": "our DFT code", "known_error": "In our tests on 61 crystals, our DFT code and VASP agreed within 0.05 eV on a centre and 1 point on a share nine times in ten, but another choice of orbitals often changes a share by 10 to 60% of itself, and typically moves a centre by 0.1 eV, or by 0.3 for an early metal's d and 0.7 for a metal's p."}, "notes": ["Our DFT code projects the states on free atoms' orbitals, made orthogonal by Löwdin's method, and our own script averages over energy, so counts and shares are approximate.", "A shell's centre is the mean energy of the middle 80% of its filled states, over all its element's atoms, and its marks are the means around their 10% and 90% points. Its count includes its share of the bonds, so a formally empty shell has one too.", "Energies are from the Fermi level, and states are counted down to −12 eV, or −17 for Sc 3d. A shell may have gaps between its marks, so its centre is a mean and needn't be a level. Weight in a distant band can pull a mark far out, and the centre too.", "Densities of states are of both spins, and are converged to about 5%, except beside narrow peaks and in dips. Those at the Fermi level are averaged over about 0.1 eV, so beside a steep edge they take in its tail.", "The rest of the states lies in shells that aren't named, such as most elements' outer s, or in no orbital, as between the atoms. Most metals' empty p shells aren't projected on, so their neighbours' counts and shares take in part of that weight.", "The d shell of Sc is wide enough to take in part of the neighbours' states, so its weight in the filled states and at the Fermi level can be too high.", "The remaining notes are on the crystal's structure and ground state.", "r²SCAN can give a metal moments that are too large, or that the real one lacks, and can choose the wrong order."], "caution": "The crystal's structure or ground state is in some doubt; see the notes after the results.", "values": {"filled_shells": {"Sc 3d": {"electrons_per_atom": 2.0, "centre_eV": -1.78, "lower_mark_eV": -4.0, "upper_mark_eV": -0.3}, "Mn 3d": {"electrons_per_atom": 5.5, "centre_eV": -3.15, "lower_mark_eV": -3.8, "upper_mark_eV": -1.2}, "Cu 3d": {"electrons_per_atom": 9.7, "centre_eV": -3.38, "lower_mark_eV": -3.8, "upper_mark_eV": -2.8}}, "states_at_the_fermi_level_per_eV_per_atom": 0.59, "mean_states_per_eV_per_atom_in_ranges_from_the_fermi_level": {"−1.5 to 0 eV": 0.68, "−0.3 to 0 eV": 0.61, "0 to 0.3 eV": 0.66, "0 to 1.5 eV": 1.0}, "shares_at_the_fermi_level_percent": {"Sc 3d": 52, "Mn 3d": 14, "Cu 3d": 5, "the rest": 29}, "states_at_the_fermi_level_per_eV_per_atom_of_its_element": {"Sc 3d": 0.62, "Mn 3d": 0.5, "Cu 3d": 0.082}}, "structure": {"cell": {"a": 3.24, "c": 10.16}, "sites": [["Sc", "1a", 0, 0, 0], ["Sc", "2g", 0, 0, 0.3188], ["Mn", "1d", 0.5, 0.5, 0.5], ["Cu", "2h", 0.5, 0.5, 0.1632]], "relaxed_in": "r²SCAN", "starting_structure": "a calculated one from the Alexandria database"}, "ground_state": {"method": "r²SCAN", "program": "our DFT code", "energy_above_hull_meV_per_atom": 35, "magnetic_order": "antiferromagnetic"}, "notes_on_the_results": {"notes": ["Within 1.5 eV of the Fermi level the density of states, per eV and atom and averaged over about 0.1 eV, is highest (1.71) at +0.65 eV. It stays above half of that from +0.28 to +0.93 eV. Within 1.5 eV of the Fermi level it is lowest (0.40) at the lower end of that range.", "The remaining notes are on the crystal's structure and ground state.", "In its magnetic order, a distortion strains the crystal by up to 1.4%, which is averaged out in the structure that is given."]}, "run_times": {"this_property": ["Our DFT code, r²SCAN single point with density of states (12 atoms, 396 k-points, 2,420-point k-mesh for the density of states, spin-polarised): 68 s on 16 vCPUs (AMD EPYC)."]}}